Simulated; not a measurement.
{"formula": "KB6", "space_group": "Pm-3m", "property": "relaxed structure and ground state", "method": {"name": "B3LYP", "program": "dft", "in_general": "The crystal is relaxed with density functional theory in a plane-wave PAW code, using B3LYP, a hybrid functional that was fitted to molecules, with a fifth of exact exchange, with spin. DFT starts from a learned potential's guess (PET-MAD or PET-OMat) where that lies near the starting structure, and from the starting structure too where the guess goes far. A few collinear magnetic orders are tried wherever a moment survives, and the relaxation keeps the starting symmetry unless such an order lowers it. All this is at 0 K, for perfectly ordered crystals, without zero-point energy, spin–orbit coupling, a Hubbard U or long-range dispersion forces. Here r²SCAN relaxes each crystal first and searches its magnetic orders. B3LYP then relaxes it again on a coarser k-mesh, and its energy is corrected to the usual mesh by the change that r²SCAN shows between the two. In HSE06, where we tested it, that leaves an error of about 2 meV per atom in an insulator, and up to 20 in a metal. Where both functionals give a crystal no moments and a gap of over 0.15 eV, and r²SCAN shows that the coarser mesh displaces its structure, that is corrected in the same way."}, "notes": ["B3LYP began from r²SCAN's result, and ran on a coarser k-mesh. Its energy is corrected to the usual mesh by the change that r²SCAN shows between the two, which in a metal leaves it uncertain by 5 to 20 meV per atom."], "values": {"volume_Å3_per_atom": 10.73, "density_g_per_cm3": 2.3, "formation_energy_eV_per_atom": -0.079, "band_gap_eV": 0.0, "magnetic_order": "none"}, "structure": {"cell": {"a": 4.22}, "sites": [["K", "1a", 0, 0, 0], ["B", "6f", 0.1991, 0.5, 0.5]], "relaxed_in": "B3LYP", "starting_structure": "a calculated one from the Materials Project", "before_relaxation": {"space_group": "Pm-3m", "cell": {"a": 4.212}, "sites": [["K", "1a", 0, 0, 0], ["B", "6f", 0.1989, 0.5, 0.5]]}}, "notes_on_the_results": {"notes": ["Relaxed KB₆: space group Pm-3m, 7 atoms in the primitive cell, 10.73 Å³ per atom, 2.30 g/cm³", "Neighbours: K has 24 B at 3.10 Å. B has 5 B (1 at 1.68 and 4 at 1.80 Å) and 4 K at 3.10 Å.", "Formation energy: −0.079 eV per atom, from bcc K (space group Im-3m) and α-rhombohedral B (space group R-3m).", "Magnetism: no moments.", "r²SCAN had relaxed the crystal to 10.66 Å³ per atom.", "Band gap (B3LYP): none, so it is a metal."]}, "run_times": {"this_calculation": ["r²SCAN single point, 6 runs (7 atoms): from 3 s (500 k-points, light settings) to 4 s (256 k-points) on 4 vCPUs (AMD EPYC), summing to 23 s.", "r²SCAN relaxation (7 atoms, 500 k-points, 5 steps): 5 s on 4 vCPUs (AMD EPYC).", "B3LYP relaxation (7 atoms, 256 k-points, 4 steps): 20 s on 16 vCPUs (AMD EPYC).", "Together these used 7.2 vCPU-minutes."]}}